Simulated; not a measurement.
{"reaction": "Si(SH)4 → Si(SH)3 + SH", "what": "Loss of SH from tetrakis(sulfanyl)silane as a radical, in the gas", "ligands": {"SH": "sulfanyl"}, "about": "Each species is calculated as one uncharged molecule in vacuum, in its lowest form found, whatever its form in a real solid, liquid or vapour. Molecules are chosen to fill series, and some have never been made.", "series": ["Loss of SH from M(SH)4 as a radical, in the gas", "Loss of X from SiX4 as a radical, in the gas", "Loss of SH from Si(SH)Z3 as a radical, in the gas"], "method": {"program": "The DFT code, in Gaussian basis sets, with all electrons and scalar relativity (X2C).", "structures": "Shapes, conformers and spins were searched with the learned potential OrbMol-v2. The lowest few of each spin were then relaxed in PBE0-D3(BJ), which also gave the harmonic vibrations. That used x2c-TZVPPall on C and H, and the energies' basis on other atoms.", "energies": "Single points on those structures, each with a search for lower electronic states, in x2c-TZVPPall (quadruple zeta from K on) with added diffuse functions, and with no counterpoise correction. Open shells are unrestricted, and so is a singlet where that lowers it. Each species has the spin that is lowest in ωB97M-V, which is the main method. ωB97M(2) is a double hybrid.", "CCSD(T)": "On restricted Hartree–Fock orbitals, in x2c-TZVPPall, plus MP2's change on going to x2c-QZVPPall with added diffuse functions. Hf to Hg instead have cc-pwCVTZ-PP and cc-pwCVQZ-PP, with core potentials. The valence is correlated, with any shells just under it, and the rest is frozen. It isn't extrapolated to a complete basis.", "thermal_terms": "An ideal gas at 1 bar, of rigid rotors with PBE0-D3(BJ)'s unscaled harmonic vibrations. The entropy of modes under about 100 cm⁻¹ is damped by Grimme's formula. Only one conformer counts, so entropies and free energies of floppy molecules are rough. All the methods share these terms, and the spin–orbit shift.", "charges_and_bond_orders": "Intrinsic charges and spin populations come from the DFT code's own form of intrinsic atomic orbitals, and bond orders are Wiberg–Mayer indices in similar orbitals.", "spin_orbit_coupling": "Only degenerate radicals' first-order lowering is counted, from their PBE0 orbitals, or for a free atom from the DFT code's built-in PBE atom."}, "check_against_measurements": "This reaction counts as unchecked, as the check had too few cases like it. On 36 measured main-group bond enthalpies (nearly all to H, halogens or alkyls, and none of them to Ga or In), ωB97M-V is off by a mean of 10 kJ/mol (3.1%), and passes the marks that were set beforehand.", "check_of_the_search": "Of 139 random reactions that were searched again, with 2.5 times the effort and other random starts, 0 of 263 species and 2 of 32 saddles came out over 4 kJ/mol lower. The largest fall in a barrier was 41 kJ/mol (13%). The reaction enthalpies moved by a mean of 0.1 kJ/mol (0.04%). That leaves out 1 whose repeat hadn't ended.", "products_less_reactants": {"enthalpy_at_298_K_kJ_per_mol": {"ωB97M-V": 367.3, "PBE0-D3(BJ)": 353.0, "r²SCAN-D4": 344.0, "ωB97M(2)": 366.9, "CCSD(T)": 358.9}, "agreement": "The 5 values agree on its sign. They span 23 kJ/mol, or 6% of ωB97M-V's.", "its_parts_kJ_per_mol": {"ωB97M-V electronic energy": 376.8, "spin–orbit shift": -2.3, "PBE0-D3(BJ) zero-point energy": -11.1, "heating to 298 K": 3.9}, "PBE0-D3(BJ)_entropy_at_298_K_J_per_mol_K": 164, "ωB97M-V_Gibbs_energy_at_1_bar_kJ_per_mol": {"298 K": 318, "500 K": 285, "700 K": 252}, "D3(BJ)_dispersion's_part_of_PBE0's_value_kJ_per_mol": 11.1}, "the_broken_bond_in_PBE0-D3(BJ)": {"ligand": "SH", "distances_Å": {"Si–S": 2.127}, "bond_order": 0.94, "relaxed_force_constant_N_per_m": 242, "ligand's_intrinsic_charge_e": -0.2, "ligand's_Bader_charge_e": -0.67, "electronic_energy_to_part_the_unrelaxed_fragments_kJ_per_mol": 368, "their_relaxation_afterwards_kJ_per_mol": {"the rest": -7, "the ligand": 0}}, "ceilings_on_the_rate": {"method": "A rough ceiling, as no path was searched: the equilibrium constant, times the rate at which the two products would rejoin if every collision of hard spheres 5 Å across did so, and at most kT/h. A barrier to rejoining, a change of spin or the need to line up makes the real rate lower, perhaps by powers of ten. It's the forward rate alone, in the high-pressure limit, so a small molecule at a reactor's pressure can be far slower, and a surface far faster. The rates aren't checked against measurements, and an error of 10 kJ/mol changes one 8-fold at 300 °C. The methods share their entropies, whose error can be tenfold too, and isn't in the spread.", "200 °C": {"log10_of_the_rate_per_s": {"ωB97M-V": -22.1, "PBE0-D3(BJ)": -20.5, "r²SCAN-D4": -19.5, "ωB97M(2)": -22.0, "CCSD(T)": -21.1}, "spread_across_methods_in_powers_of_ten": 2.6, "in_ωB97M-V": {"set_by": "the products' parting", "ΔH_kJ_per_mol": 367, "log10_of_the_prefactor_of_exp(−ΔH/RT)_per_s": 18.4}}, "300 °C": {"log10_of_the_rate_per_s": {"ωB97M-V": -15.0, "PBE0-D3(BJ)": -13.7, "r²SCAN-D4": -12.9, "ωB97M(2)": -15.0, "CCSD(T)": -14.3}, "spread_across_methods_in_powers_of_ten": 2.1, "in_ωB97M-V": {"set_by": "the products' parting", "ΔH_kJ_per_mol": 366, "log10_of_the_prefactor_of_exp(−ΔH/RT)_per_s": 18.4}}, "400 °C": {"log10_of_the_rate_per_s": {"ωB97M-V": -10.1, "PBE0-D3(BJ)": -9.0, "r²SCAN-D4": -8.3, "ωB97M(2)": -10.1, "CCSD(T)": -9.4}, "spread_across_methods_in_powers_of_ten": 1.8, "in_ωB97M-V": {"set_by": "the products' parting", "ΔH_kJ_per_mol": 366, "log10_of_the_prefactor_of_exp(−ΔH/RT)_per_s": 18.3}}}, "species": [{"species": "Si(SH)4", "name": "tetrakis(sulfanyl)silane", "formula": "H4S4Si", "spin": "singlet", "starts_relaxed": {"by the learned potential": 40, "by DFT, until clearly higher": 3}, "in_PBE0-D3(BJ)": {"bonds_to_the_centre": [{"ligand": "SH", "count": 4, "distances_Å": {"Si–S": 2.127}, "bond_order": 0.94, "relaxed_force_constant_N_per_m": 242, "ligand's_intrinsic_charge_e": -0.2}], "angles_degrees": {"S–Si–S": [106, 116]}, "centre's_charge_e": {"intrinsic": 0.8, "Bader": 2.69}, "dipole_moment_D": 0.01, "highest_filled_level_eV": -7.63, "orbital_gap_eV": 6.94, "zero_point_energy_kJ_per_mol": 104.8, "entropy_at_298_K_J_per_mol_K": 391, "strongest_harmonic_infrared_bands_[cm⁻¹,km/mol]": [[173, 11], [233, 27], [271, 44], [549, 258], [770, 50]], "atoms_Å": "Si 0.000 0.000 0.000; S -1.668 -1.290 -0.280; H -1.027 -2.374 0.194; S 0.575 0.341 2.019; H -0.558 0.996 2.330; S 1.655 -0.943 -0.946; H 2.533 0.001 -0.560; S -0.563 1.891 -0.794; H -0.936 1.386 -1.984"}}, {"species": "Si(SH)3", "name": "tris(sulfanyl)silicon", "formula": "H3S3Si", "spin": "doublet", "⟨S²⟩_in_ωB97M-V": 0.753, "starts_relaxed": {"by the learned potential": 40, "by DFT, until clearly higher": 5}, "in_PBE0-D3(BJ)": {"bonds_to_the_centre": [{"ligand": "SH", "count": 3, "distances_Å": {"Si–S": 2.139}, "bond_order": 1.03, "relaxed_force_constant_N_per_m": 227, "ligand's_intrinsic_charge_e": -0.17}], "angles_degrees": {"S–Si–S": [108]}, "centre's_charge_e": {"intrinsic": 0.52, "Bader": 1.93}, "centre's_intrinsic_spin_population": 0.67, "dipole_moment_D": 1.42, "highest_filled_level_eV": -5.97, "orbital_gap_eV": 3.07, "zero_point_energy_kJ_per_mol": 77.5, "entropy_at_298_K_J_per_mol_K": 359, "strongest_harmonic_infrared_bands_[cm⁻¹,km/mol]": [[202, 11], [288, 26], [537, 169], [754, 21], [2693, 10]], "atoms_Å": "Si 0.000 0.000 0.000; S -1.892 0.001 -0.998; H -1.820 1.305 -1.317; S 0.255 -1.902 0.944; H -0.686 -1.663 1.874; S 1.532 0.216 -1.477; H 2.514 0.332 -0.566"}}, {"species": "SH", "name": "sulfanyl radical", "formula": "HS", "smiles": "[SH]", "spin": "doublet", "⟨S²⟩_in_ωB97M-V": 0.753}], "run_times": ["search over shapes, conformers and spins, with the learned potential OrbMol-v2, 3 runs (2 to 9 atoms): 11 to 30 s each on 4 vCPUs (AMD EPYC).", "PBE0-D3(BJ) relaxations and vibrations, in the DFT code, 3 runs (2 to 9 atoms): 5 to 243 s each on 4 vCPUs (AMD EPYC, Intel Xeon).", "single points in four functionals, with PBE0's charges and bond orders, in the DFT code, 3 runs (2 to 9 atoms): 8 to 85 s each on 4 vCPUs (AMD EPYC).", "CCSD(T) in a triple-zeta basis, and MP2 in a quadruple-zeta one, in the DFT code (9 atoms): 34 s on 16 vCPUs (AMD EPYC).", "CCSD(T) in a triple-zeta basis, and MP2 in a quadruple-zeta one, in the DFT code (7 atoms): 66 s on 8 vCPUs (AMD EPYC).", "CCSD(T) in a triple-zeta basis, and MP2 in a quadruple-zeta one, in the DFT code (2 atoms): 4 s on 4 vCPUs (AMD EPYC).", "PBE0-D3(BJ) single points of the two unrelaxed fragments, in the DFT code (7 atoms): 6 s on 4 vCPUs (AMD EPYC)."]}